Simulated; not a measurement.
{"formula": "PuSn3", "space_group": "Pm-3m", "property": "magnetic ground state among collinear orders", "method": {"name": "r²SCAN", "program": "dft", "known_error": "On compounds of Ce, Yb and the actinides in our tests, it told rightly whether a magnet has a net moment or is an antiferromagnet in 29 of 41, and gave moments to 30 of 43 that have no magnetic order."}, "notes": ["The moments are spins alone, and a site's is that within a sphere whose radius is about 0.4 of its atom's shortest bond.", "The values with spin–orbit coupling rest on a further run, with no atom moved and the spins started along c. All the others leave it out.", "A partly filled 5f shell has several states in r²SCAN, and a calculation can end in one that is up to 0.1 eV per atom above the lowest, with another gap and another ranking of the magnetic orders. In our tests, r²SCAN's volumes for metals with moments on plutonium ran from 6% too small to 10% too large.", "The moments on plutonium are the spins alone, without the orbital moment, which opposes the spin and is usually as large or larger. The real moments on plutonium, and their order, may be quite different, and in many such metals they vanish. With five 5f electrons plutonium's real moment is about 1 μB at most, and with six it is zero, so a larger spin here doesn't mean a larger real moment.", "The fillings of the 5f orbitals in these states weren't compared, so some of the difference between them may not be a coupling of the spins.", "DFT can miss strong correlation in the 5f bands of plutonium, so the real states at the Fermi level may be quite different.", "r²SCAN can give a metal moments that are too large, or that the real one lacks, and can choose the wrong order."], "caution": "Some of these results are doubtful; see the notes after them.", "structure": {"cell": {"a": 4.672}, "sites": [["Pu", "1a", 0, 0, 0], ["Sn", "3c", 0, 0.5, 0.5]], "relaxed_in": "r²SCAN", "starting_structure": "a measured one from the Crystallography Open Database"}, "values": {"magnetic_order": "antiferromagnetic", "kind_of_order_is_decided_in_this_method": true, "net_moment_μB_per_formula_unit": 0.0, "site_moments_μB": {"Pu": [5.26, -5.26]}, "with_spin_orbit": {"sizes_of_spin_moments_μB": {"Pu": 5.0}}, "without_it_on_the_same_k_points": {"sizes_of_spin_moments_μB": {"Pu": 5.25}}, "list_of_orders": [{"order": "the ground state's order (spins opposed in 2/3 of the Pu–Pu pairs at 4.68 Å)", "energy_meV_per_magnetic_atom": -68}, {"order": "spins opposed in 1/3 of the Pu–Pu pairs at 4.68 Å", "energy_meV_per_magnetic_atom": -53}, {"order": "spins opposed in all of the Pu–Pu pairs at 4.68 Å", "energy_meV_per_magnetic_atom": -53}, {"order": "parallel spins", "energy_meV_per_magnetic_atom": 0}]}, "measured": ["Measurements find no magnetic order (quoted by Wang et al., arXiv:1304.1833, 2013)."], "ground_state": {"method": "r²SCAN", "program": "dft", "energy_above_hull_meV_per_atom": 0}, "notes_on_the_results": {"notes": ["By their coarse meshes of k-points, the list's energies can be several meV off.", "Spins are opposed in 2/3 of the Pu–Pu pairs at 4.67 Å and in 2/3 at 6.61 Å. The spins form alternating (110) layers, 3.3 Å apart.", "This is the lowest state found from four collinear starts. The list's distances and energies, per Pu, are from rougher runs with fewer k-points, on the structure relaxed from parallel spins. With the two compared states relaxed and with the full k-points, this state lies 76 meV per Pu below parallel spins.", "In its magnetic order, a distortion strains the crystal by up to 1.0%, which is averaged out in the structure that is given."]}}